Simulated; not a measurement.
{"formula": "Sc6Ag5Sn", "space_group": "Immm", "property": "electric field gradients and quadrupole couplings", "method": {"name": "r²SCAN", "program": "dft", "known_error": "In our tests on 74 crystals, 83 quadrupole couplings of various elements lay typically 10% from the measured ones, and within 25% four times in five, though small ones can be far off."}, "notes": ["The gradients are for atoms at rest. Vzz is the tensor's principal value of largest size. A coupling is the size of eQVzz/h, for the isotope's tabulated quadrupole moment Q (Stone, IAEA, INDC(NDS)-0833, 2021). A site's number counts its element's sites in the structure's order.", "Spin–orbit coupling is left out, which can move the gradients at and beside Sn. In our tests it moved some heavy elements' by next to nothing, and Bi's in Bi₂Se₃ by over half."], "caution": "Some of these results are doubtful; see the notes after them.", "structure": {"cell": {"a": 4.854, "b": 6.909, "c": 14.594}, "sites": [["Sc", "4g", 0, 0.2416, 0], ["Sc", "8l", 0, 0.2546, 0.3302], ["Ag", "2b", 0, 0.5, 0.5], ["Ag", "4i", 0, 0, 0.1654], ["Ag", "4j", 0.5, 0, 0.3323], ["Sn", "2c", 0.5, 0.5, 0]], "relaxed_in": "r²SCAN", "starting_structure": "a calculated one from the Alexandria database"}, "values": {"sites": {"Sc1": {"Vzz_1e21_V_per_m2": 0.41, "asymmetry": 0.09, "Vzz_axis": "along a", "isotope": "45Sc", "quadrupole_coupling_size_MHz": 2.2, "highest_NQR_line_MHz": 0.471}, "Sc2": {"Vzz_1e21_V_per_m2": 0.44, "asymmetry": 0.12, "Vzz_axis": "along its bonds to Ag and Sn", "isotope": "45Sc", "quadrupole_coupling_size_MHz": 2.34, "highest_NQR_line_MHz": 0.501}, "Ag1": {"Vzz_1e21_V_per_m2": 4.79, "asymmetry": 0.21}, "Ag2": {"Vzz_1e21_V_per_m2": 0.39, "asymmetry": 0.27}, "Ag3": {"Vzz_1e21_V_per_m2": -2.26, "asymmetry": 0.63}, "Sn": {"Vzz_1e21_V_per_m2": -1.56, "asymmetry": 0.81}}}, "ground_state": {"method": "r²SCAN", "program": "dft", "energy_above_hull_meV_per_atom": 31, "magnetic_order": "none"}, "notes_on_the_results": {"notes": ["At Sc1, a coarser mesh of k-points changes the gradient by 6%.", "At Sc2, a coarser mesh of k-points changes the gradient by 10%.", "At Ag1, Ag2, Ag3 and Sn, a coarser mesh of k-points may change the gradient by up to a quarter, or by 0.04 × 10²¹ V/m² where it is small.", "Where the asymmetry is near 1, Vzz's sign and axis say little."]}, "run_times": {"this_property": ["r²SCAN single point with electric field gradients, 2 runs (12 atoms): 10 s (360 k-points) and 27 s (960 k-points) on 16 vCPUs (AMD EPYC)."]}}